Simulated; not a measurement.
{"formula": "LaNiAuGe2", "space_group": "P4/nmm", "property": "electric field gradients and quadrupole couplings", "method": {"name": "r²SCAN", "program": "our DFT code", "known_error": "These runs use's own PAW data, which differ from the ground state's."}, "notes": ["The gradients are for atoms at rest. Vzz is the tensor's principal value of largest size. A coupling is the size of eQVzz/h, for the isotope's tabulated quadrupole moment Q (Stone, IAEA, INDC(NDS)-0833, 2021). A site's number counts its element's sites in the structure's order.", "Spin–orbit coupling is left out, which can move the gradients at and beside Au. In our tests it moved some heavy elements' by next to nothing, and Bi's in Bi₂Se₃ by over half."], "caution": "Some of these results are doubtful; see the notes after them.", "structure": {"origin_choice": 2, "cell": {"a": 4.325, "c": 10.013}, "sites": [["La", "2c", 0.25, 0.25, 0.2617], ["Ni", "2c", 0.25, 0.25, 0.6087], ["Au", "2a", 0.75, 0.25, 0], ["Ge", "2b", 0.75, 0.25, 0.5], ["Ge", "2c", 0.25, 0.25, 0.8432]], "relaxed_in": "r²SCAN", "starting_structure": "a guess, made by putting other elements into another crystal's structure, and relaxing or resizing it with learned potentials"}, "values": {"sites": {"La": {"Vzz_1e21_V_per_m2": 1.76, "asymmetry": 0.0, "isotope": "139La", "quadrupole_coupling_size_MHz": 8.78, "highest_NQR_line_MHz": 1.88}, "Ni": {"Vzz_1e21_V_per_m2": -1.55, "asymmetry": 0.0, "isotope": "61Ni", "quadrupole_coupling_size_MHz": 6.08, "highest_NQR_line_MHz": 3.04}, "Au": {"Vzz_1e21_V_per_m2": -10.5, "asymmetry": 0.0, "Vzz_axis": "along c", "isotope": "197Au", "quadrupole_coupling_size_MHz": 139, "highest_NQR_line_MHz": 69.6}, "Ge1": {"Vzz_1e21_V_per_m2": -8.73, "asymmetry": 0.0, "isotope": "73Ge", "quadrupole_coupling_size_MHz": 41.4, "highest_NQR_line_MHz": 6.89}, "Ge2": {"Vzz_1e21_V_per_m2": -0.25, "asymmetry": 0.0, "isotope": "73Ge", "quadrupole_coupling_size_MHz": 1.19, "highest_NQR_line_MHz": 0.199}}}, "ground_state": {"method": "r²SCAN", "program": "our DFT code", "energy_above_hull_meV_per_atom": 0, "magnetic_order": "none"}, "notes_on_the_results": {"notes": ["By Löwdin's projections in our DFT code, Au's d orbitals hold 9.60 electrons, and dxy + dx²−y² − (dxz + dyz)/2 − dz² is +0.05, with z along the axis of Vzz. These counts move charge from anions to cations, so they compare only between sites with like neighbours, and to about 0.03 electron. A positive imbalance makes Vzz more positive, but uneven p orbitals, which aren't counted, often outweigh it.", "The gradient at Au is less sure than the known error says. Those of linear gold(I) were 11 to 38% too small, and those of square-planar gold(III) up to 1.9 mm/s off, most of all where the measured one is near zero.", "The gradient at Ni is less sure than the known error says. In our repeats of gradients over 0.3 × 10²¹ V/m² that passed our other checks, our DFT code's and VASP's sizes differed by over a quarter at 17 of 48 sites of Ni, against 4% of the sites of most other elements.", "At La, Ni, Ge1 and Ge2, a coarser mesh of k-points may change the gradient by up to a quarter, or by 0.04 × 10²¹ V/m² where it is small."]}, "run_times": {"this_property": ["Our DFT code, r²SCAN single point with electric field gradients (10 atoms, 2,250 k-points): 3.2 min on 4 vCPUs (Intel Xeon).", "Our DFT code, r²SCAN single point with electric field gradients on a coarser k-mesh as a check (10 atoms, 968 k-points): 59 s on 4 vCPUs (Intel Xeon).", "Our DFT code, r²SCAN single point (10 atoms, 486 k-points): 29 s on 4 vCPUs (AMD EPYC).", "Together these used 19 vCPU-minutes."]}}